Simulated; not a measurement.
{"formula": "FeAsSe", "space_group": "P2_1", "property": "electric field gradients and quadrupole couplings", "method": {"name": "r²SCAN", "program": "dft", "known_error": "In our tests on 74 crystals, 83 quadrupole couplings of various elements lay typically 10% from the measured ones, and within 25% four times in five, though small ones can be far off."}, "notes": ["The gradients are for atoms at rest. Vzz is the tensor's principal value of largest size. A coupling is the size of eQVzz/h, for the isotope's tabulated quadrupole moment Q (Stone, IAEA, INDC(NDS)-0833, 2021). A site's number counts its element's sites in the structure's order."], "caution": "Some of these results are doubtful; see the notes after them.", "values": {"sites": {"Fe1": {"Vzz_1e21_V_per_m2": -5.62, "asymmetry": 0.81}, "Fe2": {"Vzz_1e21_V_per_m2": 4.6, "asymmetry": 0.93}, "As1": {"Vzz_1e21_V_per_m2": -23.8, "asymmetry": 0.71, "Vzz_axis": "at 17° to its shortest bond (to Fe)", "isotope": "75As", "quadrupole_coupling_size_MHz": 179, "highest_NQR_line_MHz": 97.0}, "As2": {"Vzz_1e21_V_per_m2": 23.5, "asymmetry": 0.46, "Vzz_axis": "towards a neighbouring Se", "isotope": "75As", "quadrupole_coupling_size_MHz": 177, "highest_NQR_line_MHz": 91.4}, "Se1": {"Vzz_1e21_V_per_m2": -10.5, "asymmetry": 0.83}, "Se2": {"Vzz_1e21_V_per_m2": 12.7, "asymmetry": 0.19}}}, "structure": {"cell": {"a": 5.914, "b": 5.842, "c": 5.967, "beta": 113.57}, "sites": [["Fe", "2a", 0.2234, 0, 0.4619], ["Fe", "2a", 0.2267, 0.4971, 0.9604], ["As", "2a", 0.1516, 0.1418, 0.0797], ["As", "2a", 0.3518, 0.6364, 0.3767], ["Se", "2a", 0.157, 0.3691, 0.5752], ["Se", "2a", 0.3497, 0.874, 0.8803]], "relaxed_in": "r²SCAN", "starting_structure": "a calculated one from the Open Quantum Materials Database"}, "ground_state": {"method": "r²SCAN", "program": "dft", "energy_above_hull_meV_per_atom": 62, "magnetic_order": "none"}, "notes_on_the_results": {"notes": ["By Löwdin's projections, As1's p orbital along the axis of Vzz holds 1.31 electrons, and the two across it 1.03 each on average; As2's p orbital along the axis of Vzz holds 0.92 electrons, and the two across it 1.25 each on average. These counts move charge from anions to cations, so they compare only between sites with like neighbours, and to about 0.03 electron. In our tests such counts followed large changes of a gradient, but not always those of about 10%.", "Where the asymmetry is near 1, Vzz's sign and axis say little.", "The remaining notes are on the crystal's structure and ground state.", "At its size, the gap in r²SCAN is typically 20 to 40% too narrow, by our tests, and can be under half the real one."]}, "run_times": {"this_property": ["r²SCAN single point with electric field gradients (12 atoms, 192 k-points): 61 s on 4 vCPUs (AMD EPYC).", "r²SCAN single point (12 atoms, 192 k-points): 65 s on 4 vCPUs (AMD EPYC).", "Together these used 8.4 vCPU-minutes."]}}